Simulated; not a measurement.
{"formula": "SrCuScSe3", "space_group": "P2_1/m", "property": "Seebeck coefficient against doping and temperature", "of": {"carriers": "electrons"}, "method": {"name": "Boltzmann equation at a constant relaxation time, on r²SCAN's bands with spin–orbit coupling", "program": "The DFT code and BoltzTraP2 26.3.1", "known_error": "In our tests on 18 doped crystals with gaps under 1 eV in r²SCAN, it missed 76 measured coefficients by 24 μV/K in the median, and nine in ten by under 100."}, "notes": ["BoltzTraP2 interpolated the bands from 379 k-points that symmetry leaves distinct, and misses further points near the edges by about 1 meV.", "The undoped values hang on the gap, and the coefficient above all on the assumption that electrons and holes have the same relaxation time. At 300 K they hold only for a perfect crystal, since a real one's defects can outnumber so few carriers. At 300 K the coefficient can be tens of μV/K off, since the sums count no state over 18 kT from the Fermi level.", "Each mass is that of one parabolic band with as many electrons and the same conductivity or Seebeck coefficient. Those are of the electrons alone, and count the undoped crystal's own among them.", "While one sign of carrier conducts, the coefficient depends on how the relaxation time changes with energy, and not on its length. The second set of values has scattering in proportion to the density of states, which in doped crystals missed measurements by more, nearly always falling short, and sometimes had the wrong sign.", "The highest power factor is sought among the dopings of 10¹⁷ to 10²¹ per cm³ that give the coefficient the carriers' own sign, and leave the Fermi level within 0.5 eV of the gap.", "Doping only moves the Fermi level in the static crystal's bands, which is crude at 10²¹ per cm³. Phonon drag and polarons are left out, and whether the crystal can be so doped or so heated isn't calculated.", "The remaining notes are on the crystal's structure and ground state.", "r²SCAN puts Cu's and Ag's filled d levels too high, so such a compound's gap is typically 0.6 to 1.1 eV too narrow, and can close."], "caution": "Some of these results are doubtful; see the notes after them.", "values": {"net_doping_per_cm3": [1e+18, 1e+19, 1e+20, 1e+21], "seebeck_coefficient_microvolt_per_K": {"300 K": [-505, -308, -118, -17], "600 K": [-500, -370, -175, -37], "900 K": [-168, -336, -211, -56]}, "seebeck_coefficient_with_scattering_by_density_of_states_microvolt_per_K": {"300 K": [-476, -283, -110, 15], "600 K": [-520, -355, -162, 10], "900 K": [-308, -352, -191, -1]}, "seebeck_coefficient_by_axis_microvolt_per_K": {"best conducting": {"300 K": [-506, -308, -119, -22], "600 K": [-473, -372, -177, -46], "900 K": [-75, -310, -215, -68]}, "second": {"300 K": [-506, -308, -118, -9], "600 K": [-553, -370, -173, -19], "900 K": [-428, -386, -205, -31]}, "third": {"300 K": [-438, -242, -68, -61], "600 K": [-79, -307, -127, -112], "900 K": [384, 81, -184, -242]}}, "conductivity_over_relaxation_time_1e18_per_ohm_m_s": {"300 K": [0.045, 0.45, 4.4, 30], "600 K": [0.049, 0.43, 4.2, 30], "900 K": [0.25, 0.48, 3.9, 28]}, "conductivity_over_relaxation_time_by_axis_1e18_per_ohm_m_s": {"best conducting": {"300 K": [0.081, 0.8, 7.8, 59], "600 K": [0.089, 0.77, 7.5, 58], "900 K": [0.53, 0.9, 7.1, 57]}, "second": {"300 K": [0.054, 0.54, 5.2, 32], "600 K": [0.056, 0.51, 4.9, 30], "900 K": [0.22, 0.54, 4.6, 28]}, "third": {"300 K": [0.0012, 0.011, 0.064, 0.23], "600 K": [0.0011, 0.0066, 0.05, 0.27], "900 K": [0.013, 0.01, 0.043, 0.39]}}, "undoped_seebeck_coefficient_microvolt_per_K": {"300 K": -233, "600 K": -153, "900 K": -121}, "undoped_seebeck_coefficient_with_scattering_by_density_of_states_microvolt_per_K": {"300 K": -585, "600 K": -389, "900 K": -283}, "undoped_seebeck_coefficient_by_axis_microvolt_per_K": {"best conducting": {"300 K": -15, "600 K": -13, "900 K": -21}, "second": {"300 K": -899, "600 K": -570, "900 K": -425}, "third": {"300 K": 712, "600 K": 461, "900 K": 397}}, "undoped_conductivity_over_relaxation_time_1e18_per_ohm_m_s": {"300 K": 1.9e-05, "600 K": 0.021, "900 K": 0.24}, "undoped_conductivity_over_relaxation_time_by_axis_1e18_per_ohm_m_s": {"best conducting": {"300 K": 4e-05, "600 K": 0.044, "900 K": 0.52}, "second": {"300 K": 1.6e-05, "600 K": 0.017, "900 K": 0.19}, "third": {"300 K": 2e-06, "600 K": 0.0014, "900 K": 0.015}}, "undoped_carriers_of_each_sign_per_cm3": {"300 K": 260000000000000.0, "600 K": 3e+17, "900 K": 3.9e+18}, "fermi_level_above_the_conduction_band_bottom_eV": {"300 K": [-0.09, -0.03, 0.06, 0.41], "600 K": [-0.22, -0.11, 0.04, 0.4], "900 K": [-0.27, -0.19, 0.0, 0.38]}, "conductivity_mass_in_electron_masses": {"300 K": [0.62, 0.62, 0.64, 0.93], "600 K": [0.66, 0.66, 0.68, 0.95], "900 K": [0.7, 0.7, 0.72, 1.0]}, "seebeck_mass_in_electron_masses": {"300 K": [1.1, 1.1, 0.95, 0.58], "600 K": [0.9, 0.9, 0.83, 0.61], "900 K": [0.8, 0.8, 0.76, 0.63]}, "highest_power_factor_over_relaxation_time_1e10_W_per_m_K2_s": {"300 K": 6.7, "600 K": 13, "900 K": 18}, "doping_at_that_power_factor_per_cm3": {"300 K": 6e+19, "600 K": 1e+20, "900 K": 2e+20}, "seebeck_coefficient_at_that_power_factor_microvolt_per_K": {"300 K": -164, "600 K": -169, "900 K": -170}, "gap_of_these_bands_eV": 0.62}, "structure": {"cell": {"a": 8.25, "b": 3.975, "c": 8.936, "beta": 105.5}, "sites": [["Sr", "2e", 0.1986, 0.25, 0.2465], ["Cu", "2e", 0.0796, 0.25, 0.5853], ["Sc", "2e", 0.676, 0.25, 0.1618], ["Se", "2e", 0.1067, 0.25, 0.8649], ["Se", "2e", 0.5533, 0.25, 0.8432], ["Se", "2e", 0.7656, 0.25, 0.4726]], "relaxed_in": "r²SCAN", "starting_structure": "a calculated one from the Open Quantum Materials Database"}, "ground_state": {"method": "r²SCAN", "program": "dft", "energy_above_hull_meV_per_atom": 6, "magnetic_order": "none"}, "notes_on_the_results": {"notes": ["The undoped crystal's own electrons and holes change the coefficient by 10 μV/K or more up to 10¹⁸ per cm³ at 600 K and up to 10¹⁹ at 900 K, and the second set's often at heavier doping and lower temperature too. Those values hang on the gap, and on giving electrons and holes the same relaxation time. r²SCAN usually makes a gap too narrow. HSE06 gives these bands a gap of 1.27 eV.", "The bands have a gap of 0.62 eV, against a gap of 0.63 eV without spin–orbit coupling.", "Within 0.3 eV of their bottom, the conduction bands have minima at the zone-boundary point k = (0, 0, 0.5) (one valley). Here k is in the reciprocal axes of the conventional cell. Valleys with a barrier of under 15 meV between them count as one.", "The values without an axis are for grains of all orientations side by side. In so low a symmetry the axes are the conductivity's principal ones, which are found anew at each doping and temperature. It can conduct under 5% as well along the third as it does at best, so the coefficient there is of little use, and a few carriers of the other sign can set it.", "The remaining notes are on the crystal's structure and ground state.", "The crystal lies 6 meV per atom above another structure of this formula, one from OQMD in space group Cmcm."]}, "run_times": {"this_property": ["r²SCAN+SOC single point with band energies, 4 runs (12 atoms, 72 k-points): from 44 s (bands at 114 k-points) to 2.6 min (bands at 123 k-points) on 16 vCPUs, summing to 6.2 min.", "BoltzTraP2, band interpolation and Boltzmann transport (12 atoms, 10 bands, 379 irreducible k-points): 5 s on 4 vCPUs (Intel Xeon).", "BoltzTraP2, band interpolation and search for valleys (12 atoms, 10 bands, 379 irreducible k-points): 3 s on 4 vCPUs (Intel Xeon).", "Together these used 1.7 vCPU-hours."]}}